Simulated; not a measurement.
{"formula": "Ti3Te4", "space_group": "C2/m", "property": "barrier to an atom's migration", "of": {"atom": "Te", "mechanism": "vacancy", "path": "the easiest"}, "method": {"name": "r²SCAN+rVV10 in a supercell, on paths from nudged elastic bands in the learned potential PET-OMat", "program": "The DFT code, with UPET 0.3.1 and ASE 3.30 for the paths", "known_error": ""}, "notes": ["The barrier is the least energy, above the lowest form of one isolated vacancy, at which the hops that were found join into an endless path. The energy to make the vacancy, its binding to other defects, and zero-point motion are left out.", "The supercell has 56 atoms and repeats every 10.4 Å, with the crystal's lattice held. The vacancy is neutral, since the crystal is a metal.", "The potential's own figures come from structures that the learned potential PET-OMat relaxed and DFT didn't. The potential was trained on PBE.", "PET-OMat takes no spins as input, and learned mostly from parallel ones.", "An element's sites are numbered in the order in which the structure lists them.", "The search follows a limited number of forms and hops, and can miss a lower path.", "Fixed settings of the search for hops, unless a run says otherwise: BFGS relaxes the defect's forms to 0.015 eV/Å or for 150 steps, whichever comes first. Each hop is first relaxed halfway along, in up to 5 of the roomiest ways past the atoms in between. Only hops that may bear on a barrier, and a few more, get a band, by one of those ways. Another way gets one only if its middle lies below that band's top, so a lower way can be missed. A band starts with 5 to 9 images between its ends, and has springs of 1 eV/Å² and the improved tangent. FIRE moves it to 0.3 eV/Å or for 25 steps, and then, with its top image climbing and looser limits for the others, to 0.04 eV/Å or for 80 steps. A band that passes a resting place is split there. A top image that hasn't settled is then moved on its own, by BFGS. A hop is given up if its ends relax to other places, if over 0.12 eV/Å is left on its top image, or if an atom jumps over 2.2 Å between images. In a larger cell BFGS relaxes each form and saddle to 0.01 eV/Å or for 110 steps, with a saddle kept from moving along its unstable mode, or along its band if none is found. It counts as lost there if its fastest atom's distance to one of its 4 nearest neighbours changes by over 0.3 Å. Any band still running 120 minutes into the search is stopped, and so is any relaxation at 180 minutes.", "Fixed settings of the denser bands in PET-OMat: up to 12 hops that still have no saddle, and may decide the easiest path or the barrier that was asked for, get such bands from two starts, and keep the lower. Those have 7 to 35 images between their ends, whatever number the run has set, and springs of 5 eV/Å². FIRE moves them whole for up to 250 steps, and only then do their top images climb, by BFGS. They are given up 220 minutes into the search, and in this potential the search's other two limits on time are 180 minutes longer than usual.", "Fixed settings of DFT's correction of a hop: it takes up to 10 quasi-Newton steps, which start from the potential's force constants and move no atom over 0.2 Å. They end once the next is predicted to change the energy by under 0.02 eV, or 0.06 after the last that is allowed, and that change is added. A saddle whose first forces reach 0.15 eV/Å (rms) is also tested by a step off it, if any step is left.", "The values leave out spin–orbit coupling.", "The remaining notes are on the crystal's structure and ground state.", "r²SCAN+rVV10 can give a metal moments that are too large, or that the real one lacks, and can choose the wrong order."], "caution": "Some of these results are doubtful; see the notes after them.", "values": {"barrier_eV": 1.09, "path_crosses_the_crystal": "along b", "hops_calculated_in_DFT": [{"between": "Te1 and Te1", "length_Å": 3.86, "direction": "along b", "saddle_above_the_lowest_form_eV": 1.09}], "energy_above_the_lowest_form_eV": {"Te2": 0.0, "Te1": 0.2}, "neighbours_of_the_moving_atom": {"at_the_limiting_saddle": "3 Ti at 2.61 to 2.80 Å, 2 more Ti at 3.12 to 3.33 Å and 5 Te at 3.50 to 3.92 Å", "nearest_other_atom_there": "Ti at 4.07 Å", "nearest_Ti_there_had_they_not_moved": "2.27 to 2.86 Å", "nearest_Ti_when_it_is_on_its_lattice_site": "4 at 2.72 to 2.79 Å"}, "by_the_learned_potential_alone": {"barrier_without_size_correction_eV": 0.72, "energies_along_the_limiting_hop_without_size_correction_eV": [0.0, 0.33, 0.71, 0.64, 0.59, 0.64, 0.72, 0.32, 0.0], "limiting_hop_bows_by_Å": 0.5}}, "structure": {"cell": {"a": 14.501, "b": 3.855, "c": 6.981, "beta": 117.95}, "sites": [["Ti", "2a", 0, 0, 0], ["Ti", "4i", 0.2505, 0, 0.298], ["Te", "4i", 0.1091, 0, 0.4516], ["Te", "4i", 0.3635, 0, 0.0312]], "relaxed_in": "r²SCAN+rVV10", "starting_structure": "a calculated one from the Materials Project"}, "ground_state": {"method": "r²SCAN+rVV10", "program": "dft", "energy_above_hull_meV_per_atom": 0, "magnetic_order": "ferrimagnetic"}, "notes_on_the_results": {"notes": ["As the potential relaxes it in this supercell, without DFT, the vacancy is lowest at Te1. It is 0.02 eV higher at Te2.", "The potential's figures are counted from its own lowest form, which it puts 0.02 eV below the one that is lowest in r²SCAN+rVV10.", "The search found no way from Te2 onto the endless path that is as low as the path itself, whose forms lie about 0.2 eV or more above that one. That difference is part of the barrier, which therefore suits vacancies that have had time to settle among their forms. One that is already on the path moves more easily.", "The barrier isn't corrected for the strain between the defect and its periodic copies, which is often worth 0.1 eV. The potential's correction, from a cell of 280 atoms (20.3 Å), wasn't applied, since the potential misses r²SCAN+rVV10's energy for a form or saddle here by over 0.2 eV. The potential's own barrier is about the same in both cells, at 0.72 and 0.70 eV.", "In the potential, and before any correction for the cell's size, the limiting hop has a resting place on the way, 0.13 eV below the saddle.", "The supercell's net moment is 5.3 μB with the vacancy at rest, and 6.1 at the saddle. Each was started from one pattern of spins, and other states of the spins or orbitals, which weren't searched, could shift the barrier.", "On the potential's vacancy and saddle, r²SCAN+rVV10 found forces of 0.12 eV/Å (rms). Relaxing them in r²SCAN+rVV10 moved atoms by up to 0.25 Å. That took 2 steps for the vacancy and 2 steps for the saddle.", "Of 16 candidate hops, the potential has a finished band for 9. The search dropped 1 of the 16 beforehand, for lying over about 5 eV halfway or for sliding to another resting place. With no correction for the cell's size, it has the limiting hop's top at 0.72 eV. The lowest hops that this calculation left to the potential are one from Te2 to Te1, of 4.06 Å, with its top at 1.31 eV; one from Te2 to Te1, of 4.00 Å in the ac plane, at 1.55 eV; one from Te2 to Te1, of 3.90 Å, at 1.70 eV. Those with no finished band include one from Te2 to Te1, of 3.95 Å, whose roughly relaxed middle lies at 2.29 eV.", "By the potential alone, on structures that it relaxed and with its size corrections, joining hops into one network in the ab plane takes 0.94 eV more than its own easiest path.", "Joining hops into one network in all three directions takes 2.10 eV, by a calculation that rests partly on structures which only the potential relaxed.", "In the supercell the potential has 0.72 eV for the saddle that limits its own easiest path, and on the same structures, with no atom moved, a second potential, MACE-MPA-0, has 0.87 eV."]}, "run_times": {"this_property": ["The learned potential PET-OMat, relaxations and nudged elastic bands for a vacancy's hops, then single points of the smaller cell in MACE-MPA-0 (55 atoms, at least 9 paths, minima and saddles relaxed again with 279 atoms): 7.0 min on 16 vCPUs (AMD EPYC).", "The learned potential PET-OMat, finite-difference Hessian to precondition DFT's steps, 3 runs (55 atoms): 33 to 35 s each on 4 vCPUs (AMD EPYC), summing to 1.7 min.", "r²SCAN+rVV10 single point, 9 runs (55 atoms, 36 k-points, spin-polarised): 3.5 to 8.7 min each on 16 vCPUs (AMD EPYC), summing to 46 min.", "Together these used 14 vCPU-hours."]}}